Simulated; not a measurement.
{"material": "amorphous Zr₈₈Y₁₂ oxide", "nominal_atomic_percent": {"O": 65.99, "Y": 4.08, "Zr": 29.93}, "how_its_cells_were_made": "The learned potential PET-MAD-S 1.6 cooled 6 melts of about 100 atoms (starting temperature 3600 to 4100 K) at 79 to 89 K/ps, with its pressure corrected to DFT's, to 45% of their starting temperature, and then to 300 K in a few ps. VASP, in r²SCAN+rVV10 without spin, then relaxed each glass's atoms and volume at 0 K. Springs kept the hot anions from pairing. So fast a quench leaves more disorder than a real glass has, and the composition may really crystallise or unmix.", "cell": "Number 1 of 6. One cell's values scatter about the glass's.", "atoms_in_the_cell": {"O": 66, "Y": 4, "Zr": 30}, "structure": {"method": "A learned potential's quench, last relaxed in r²SCAN+rVV10 by our DFT code.", "cubic_cell_side_angstrom": 10.715, "positions_angstrom": {"O": [[7.83, 6.07, 6.95], [2.92, 8.11, 3.51], [8.12, 6.16, 0.18], [8.62, 3.79, 1.69], [7.46, 2.1, 3.53], [8.79, 0.96, 5.32], [2.3, 10.55, 4.77], [3.6, 5.48, 4.6], [3.33, 0.26, 2.23], [10.19, 10.27, 3.8], [10.09, 7.55, 7.51], [7.99, 8.79, 1.26], [5.55, 9.48, 0.54], [9.58, 3.59, 4.12], [2.92, 3.25, 9.04], [2.93, 0.63, 9.92], [5.29, 2.81, 6.8], [0.85, 10.54, 1.52], [5.23, 0.0, 8.95], [5.55, 8.46, 7.17], [8.75, 6.05, 3.6], [4.82, 1.43, 4.7], [0.07, 1.96, 7.54], [0.61, 10.14, 6.84], [3.39, 0.78, 7.07], [7.73, 0.16, 9.78], [7.53, 3.75, 5.63], [2.79, 2.9, 3.72], [4.81, 7.78, 9.5], [8.21, 8.24, 5.32], [5.61, 3.23, 9.35], [8.69, 2.64, 10.25], [10.46, 7.79, 10.15], [7.6, 7.99, 9.08], [0.87, 5.48, 4.59], [5.17, 5.68, 7.08], [0.44, 8.15, 4.96], [5.86, 0.03, 2.69], [6.12, 2.11, 1.05], [0.01, 5.07, 9.65], [0.56, 2.27, 10.21], [10.5, 10.37, 9.78], [8.07, 2.3, 7.53], [3.23, 8.12, 6.35], [10.31, 4.62, 6.97], [3.45, 2.76, 1.07], [0.31, 2.38, 2.1], [3.04, 8.57, 0.98], [3.41, 5.55, 1.42], [6.35, 4.81, 1.87], [0.42, 2.04, 4.82], [5.29, 3.7, 3.7], [5.64, 7.36, 1.99], [2.26, 3.24, 6.46], [8.91, 0.47, 1.62], [0.77, 4.91, 1.72], [2.11, 5.96, 7.03], [7.93, 4.65, 9.01], [6.41, 0.03, 6.44], [5.62, 5.51, 10.28], [8.87, 10.18, 7.59], [2.71, 5.74, 9.5], [5.54, 8.61, 4.3], [2.36, 8.51, 8.89], [0.3, 8.12, 2.02], [6.35, 6.06, 4.27]], "Y": [[7.58, 7.78, 3.18], [9.76, 6.34, 5.53], [1.55, 6.75, 0.7], [4.39, 9.96, 5.74]], "Zr": [[1.38, 9.55, 3.24], [0.97, 3.81, 3.5], [9.04, 6.38, 9.01], [3.92, 4.4, 10.48], [6.71, 4.23, 7.55], [7.02, 0.29, 0.98], [9.58, 2.91, 6.17], [9.95, 9.34, 0.83], [9.46, 1.49, 3.31], [9.63, 9.69, 5.71], [0.43, 8.94, 8.49], [6.47, 7.37, 0.01], [3.8, 9.48, 10.07], [1.89, 1.39, 0.76], [6.39, 7.12, 5.99], [6.75, 1.71, 5.48], [3.91, 3.52, 5.3], [4.7, 1.84, 2.63], [9.39, 1.29, 8.99], [7.12, 3.97, 0.15], [3.73, 7.01, 7.96], [4.56, 9.14, 2.44], [6.96, 9.79, 8.19], [2.18, 6.97, 5.07], [1.6, 1.12, 6.2], [1.41, 4.43, 8.1], [10.29, 3.71, 0.52], [4.3, 1.76, 8.57], [7.63, 4.32, 3.48], [4.78, 5.64, 2.9]]}}, "density": {"method": "The volume that VASP's r²SCAN+rVV10 gave after the learned potential's quench.", "known_error": "It was 4% from the measured density (root mean square) in 45 oxide glasses and dense films.", "g_per_cm3": 5.6}, "thermal_conductivity": {"method": "Calculated by the harmonic theory of Allen and Feldman, in r²SCAN+rVV10 without spin, by our plane-wave PAW DFT code. That relaxed the cell's atoms again at its volume, to 0.003 eV/Å, and found its force constants by perturbation theory, at 500 eV and Γ. They were interpolated to 4×4×4 wavevectors, with the long-ranged forces of the Born charges. A mode's diffusivity sums its couplings to the others by the heat flux, and we gave that sum's delta function a Gaussian's standard deviation of 1.1 meV, which is four spacings of the lower half of the modes. The modes have Bose–Einstein statistics, and the structure is frozen at every temperature. Anharmonicity, the long free paths of sound waves, any electrons' heat and a film's interfaces are left out.", "known_error": "It usually reads low, and it failed its check on films. For about 55 bulk oxide glasses at room temperature, it gave a median 0.8 of the measured value, and 0.65 to 1.1 for eight in ten. About a quarter of those were measured as diffusivities, which we multiplied by our own heat capacities. For 19 oxide and nitride films the median was 0.8 too, but that range was 0.5 to 1.6, and it predicted the changes between one laboratory's films no better than assuming none. In–Zn and In–Ga–Zn oxides read 0.45 to 0.75, and no oxide of Hf or Zr could be checked. Other temperatures are nearly unchecked, and the cold values can be much lower still, as Si₃N₄'s was at 100 K.", "at_300_k_w_per_m_k": 1.09, "along_x_y_and_z_at_300_k_w_per_m_k": [1.08, 1.07, 1.13], "by_temperature_w_per_m_k": {"100 K": 0.537, "150 K": 0.763, "200 K": 0.917, "250 K": 1.02, "300 K": 1.09, "400 K": 1.18, "500 K": 1.22, "600 K": 1.25}}, "dielectric_response": {"method": "Perturbation theory in r²SCAN+rVV10 by our DFT code, on a shifted 2×2×2 mesh, with the ions' part from the harmonic modes at Γ. One soft mode can dominate that part in a cell.", "known_error": "These weren't themselves checked against measurements. In 356 oxide cells both constants were a median 2% above those of a method in VASP, whose static constant erred by about 25% against measured oxides. That one was 1.6 to 1.8 times too high for five of nine films with much La or Zr, and only 0.4 to 0.6 of the four highest measured constants, those of Nb₂O₅, SrTa₂O₆, LaLuO₃ and a bismuth borate.", "electronic_dielectric_constant": 4.76, "static_dielectric_constant": 28.8, "mean_born_charges_e": {"O": -2.6, "Y": 4.02, "Zr": 5.19}}, "run_times": ["r²SCAN+rVV10 relaxation, perturbation theory with a field and Allen–Feldman sums in our DFT code (100 atoms): 507 s on 16 vCPUs (AMD EPYC)."]}